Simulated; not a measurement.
{"formula": "Zr2AuAl", "space_group": "P4/mmm", "property": "Mössbauer parameters", "of": {"nucleus": "197Au"}, "method": {"name": "r²SCAN", "program": "dft", "known_error": "Those of linear gold(I) were 11 to 38% too small, and those of square-planar gold(III) up to 1.9 mm/s off, most of all where the measured one is near zero."}, "notes": ["Spin–orbit coupling is left out, which can move the gradients at and beside Au. In our tests it moved some heavy elements' by next to nothing, and Bi's in Bi₂Se₃ by over half.", "The line was fitted to shifts from −1.47 to +2.45 mm/s, so one outside that range may be further off."], "structure": {"cell": {"a": 3.071, "c": 8.182}, "sites": [["Zr", "2g", 0, 0, 0.2512], ["Au", "1c", 0.5, 0.5, 0], ["Al", "1d", 0.5, 0.5, 0.5]], "relaxed_in": "r²SCAN", "starting_structure": "a calculated one from the Alexandria database"}, "values": {"sites": {"Au": {"isomer_shift_mm_per_s": null, "quadrupole_splitting_mm_per_s": -1.46, "Vzz_1e21_V_per_m2": -13.7, "asymmetry": 0, "Vzz_axis": "along c"}}}, "ground_state": {"method": "r²SCAN", "program": "dft", "energy_above_hull_meV_per_atom": 54, "magnetic_order": "none"}, "notes_on_the_results": {"notes": ["The parameters are for atoms at rest. Velocities are for the γ ray of 77.3 keV. The splitting has the sign of eQVzz, for the ground level's tabulated quadrupole moment Q of +547 mb (Stone, IAEA, INDC(NDS)-0833, 2021).", "At Au the isomer shift comes out as +4.78 mm/s.", "By Löwdin's projections in the DFT code, Au's d orbitals hold 9.56 electrons, and dxy + dx²−y² − (dxz + dyz)/2 − dz² is +0.04, with z along the axis of Vzz. These counts move charge from anions to cations, so they compare only between sites with like neighbours, and to about 0.03 electron. A positive imbalance makes Vzz more positive, but uneven p orbitals, which aren't counted, often outweigh it.", "The isomer shift is against a source in Pt, from the density at the nucleus by a straight line that is fitted to the measured shifts of 12 sites. It misses those by nearly a fifth of their range, so the shift isn't given as a value."]}, "run_times": {"this_property": ["r²SCAN single point with electric field gradients (4 atoms, 12,960 k-points): 38 s on 4 vCPUs (Intel Xeon).", "r²SCAN single point with electric field gradients on a coarser k-mesh as a check (4 atoms, 5,054 k-points): 25 s on 4 vCPUs (Intel Xeon).", "r²SCAN single point (4 atoms, 2,700 k-points): 18 s on 4 vCPUs (AMD EPYC).", "Together these used 5.4 vCPU-minutes."]}}